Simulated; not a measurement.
{"series": "A free film of tetragonal (P4₂/nmc) HfO2 with (101) faces, 6 layers of cations thick, at its crystal's own lattice, with both faces ended alike, doped with 1 × (2 Gd for Hf and 1 O vacancy) in the cell", "what_changes": "the ending", "about": "These values are gathered from the members' own records, and the series may have further members that aren't given here. A pair of members is compared in the methods that have both. The methods disagree on it if two put it in opposite orders, each by more than any stated margin, and it's otherwise too close to tell if one is within that margin. Signs are counted likewise. A percentage is null where the mean size is within the margin. Agreement between methods doesn't show that they're right.", "quantities": [{"quantity": "the segregation energy from the middle to the second layer, in eV for each atom of the first-named dopant", "methods_and_checks": ["Single points, in VASP unless another code is named, on r²SCAN+rVV10 structures that the learned potential PET-MAD searched, at 0 K with static nuclei. One-shot HSE06 is HSE06's energy and levels on r²SCAN+rVV10's orbitals, without self-consistency. Each member is in the lowest form that was found to keep its phase and its dopants' depth, and their sites in those needn't be alike. r²SCAN+rVV10's segregation energies, against 4 estimated from annealed surfaces (Y in ZrO2 and Al2O3, Ca in MgO and Mg in Al2O3): 143% off on average (our mark is 50%), and 3 are too large in size; 4 of 4 have the right sign. This missed our marks. Their trends across dopants, and the solution energies, are unchecked. A search with twice the effort, from another seed, found a lower form, by over 0.05 eV a cell, in 3 of 35 of the dopants' depths that keep their phase. The largest gain was 1.05 eV a cell, or 70% of their mean solution energy."], "members": [{"member": "bare", "note": "Its record lists doubts. With the dopants in the middle, the bonds of a face's layer change by 0.36 Å, though the film passes our mark, so the values that count from it include that rearrangement.", "r²SCAN+rVV10": -0.496, "r²SCAN": -0.498, "PBEsol": -0.474, "LDA": -0.481, "one-shot HSE06": -0.506}, {"member": "2 × (H2O taken up) on each face", "note": "The film leaves its phase with the dopants in the top layer, so no value here counts from that. The undoped film may have such a lower form too, whether or not its own record has found one, so this doesn't show that the dopants cause it.", "r²SCAN+rVV10": 0.002, "r²SCAN": 0.016, "PBEsol": 0.034, "LDA": 0.068, "one-shot HSE06": 0.023}], "agreement": {"margin": 0.03, "all methods": {"on_each_member's_sign": {"agree": 1, "disagree": 0, "too_close_to_tell": 1}, "on_each_pair's_order": {"agree": 1, "disagree": 0}}, "r²SCAN against r²SCAN+rVV10": {"on_each_member's_sign": {"agree": 1, "disagree": 0, "too_close_to_tell": 1}, "on_each_pair's_order": {"agree": 1, "disagree": 0}, "mean_difference": 0.006, "mean_absolute_difference_as_percent_of_the_mean_size": 3.2, "mean_absolute_difference_in_changes_between_members_as_percent_of_their_mean_size": 3.2}, "PBEsol against r²SCAN+rVV10": {"on_each_member's_sign": {"agree": 1, "disagree": 0, "too_close_to_tell": 1}, "on_each_pair's_order": {"agree": 1, "disagree": 0}, "mean_difference": 0.027, "mean_absolute_difference_as_percent_of_the_mean_size": 10.8, "mean_absolute_difference_in_changes_between_members_as_percent_of_their_mean_size": 2.0}, "LDA against r²SCAN+rVV10": {"on_each_member's_sign": {"agree": 1, "disagree": 0, "too_close_to_tell": 1}, "on_each_pair's_order": {"agree": 1, "disagree": 0}, "mean_difference": 0.0405, "mean_absolute_difference_as_percent_of_the_mean_size": 16.3, "mean_absolute_difference_in_changes_between_members_as_percent_of_their_mean_size": 10.2}, "one-shot HSE06 against r²SCAN+rVV10": {"on_each_member's_sign": {"agree": 1, "disagree": 0, "too_close_to_tell": 1}, "on_each_pair's_order": {"agree": 1, "disagree": 0}, "mean_difference": 0.0055, "mean_absolute_difference_as_percent_of_the_mean_size": 6.2, "mean_absolute_difference_in_changes_between_members_as_percent_of_their_mean_size": 6.2}}}, {"quantity": "the solution energy in the middle, against the dopants' and the host's own compounds, in eV for each atom of the first-named dopant", "methods_and_checks": ["Single points, in VASP unless another code is named, on r²SCAN+rVV10 structures that the learned potential PET-MAD searched, at 0 K with static nuclei. One-shot HSE06 is HSE06's energy and levels on r²SCAN+rVV10's orbitals, without self-consistency. Each member is in the lowest form that was found to keep its phase and its dopants' depth, and their sites in those needn't be alike. r²SCAN+rVV10's segregation energies, against 4 estimated from annealed surfaces (Y in ZrO2 and Al2O3, Ca in MgO and Mg in Al2O3): 143% off on average (our mark is 50%), and 3 are too large in size; 4 of 4 have the right sign. This missed our marks. Their trends across dopants, and the solution energies, are unchecked. A search with twice the effort, from another seed, found a lower form, by over 0.05 eV a cell, in 3 of 35 of the dopants' depths that keep their phase. The largest gain was 1.05 eV a cell, or 70% of their mean solution energy."], "members": [{"member": "bare", "note": "Its record lists doubts. With the dopants in the middle, the bonds of a face's layer change by 0.36 Å, though the film passes our mark, so the values that count from it include that rearrangement.", "r²SCAN+rVV10": -0.203, "r²SCAN": -0.22, "PBEsol": -0.241, "LDA": -0.269, "one-shot HSE06": -0.25}, {"member": "2 × (H2O taken up) on each face", "note": "The film leaves its phase with the dopants in the top layer, so no value here counts from that. The undoped film may have such a lower form too, whether or not its own record has found one, so this doesn't show that the dopants cause it.", "r²SCAN+rVV10": -0.442, "r²SCAN": -0.429, "PBEsol": -0.467, "LDA": -0.549, "one-shot HSE06": -0.431}], "agreement": {"margin": 0.03, "all methods": {"on_each_member's_sign": {"agree": 2, "disagree": 0}, "on_each_pair's_order": {"agree": 1, "disagree": 0}}, "r²SCAN against r²SCAN+rVV10": {"on_each_member's_sign": {"agree": 2, "disagree": 0}, "on_each_pair's_order": {"agree": 1, "disagree": 0}, "mean_difference": -0.002, "mean_absolute_difference_as_percent_of_the_mean_size": 4.7, "mean_absolute_difference_in_changes_between_members_as_percent_of_their_mean_size": 12.6}, "PBEsol against r²SCAN+rVV10": {"on_each_member's_sign": {"agree": 2, "disagree": 0}, "on_each_pair's_order": {"agree": 1, "disagree": 0}, "mean_difference": -0.0315, "mean_absolute_difference_as_percent_of_the_mean_size": 9.8, "mean_absolute_difference_in_changes_between_members_as_percent_of_their_mean_size": 5.4}, "LDA against r²SCAN+rVV10": {"on_each_member's_sign": {"agree": 2, "disagree": 0}, "on_each_pair's_order": {"agree": 1, "disagree": 0}, "mean_difference": -0.0865, "mean_absolute_difference_as_percent_of_the_mean_size": 26.8, "mean_absolute_difference_in_changes_between_members_as_percent_of_their_mean_size": 17.2}, "one-shot HSE06 against r²SCAN+rVV10": {"on_each_member's_sign": {"agree": 2, "disagree": 0}, "on_each_pair's_order": {"agree": 1, "disagree": 0}, "mean_difference": -0.018, "mean_absolute_difference_as_percent_of_the_mean_size": 9.0, "mean_absolute_difference_in_changes_between_members_as_percent_of_their_mean_size": 24.3}}}]}